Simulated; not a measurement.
{"formula": "BeSiN2", "space_group": "Pna2_1", "property": "orbital make-up of the electronic states", "method": {"name": "r²SCAN, with Löwdin's projections of the states", "program": "our DFT code", "known_error": "In our tests on 61 crystals, our DFT code and VASP agreed within 0.05 eV on a centre and 1 point on a share nine times in ten, but another choice of orbitals often changes a share by 10 to 60% of itself, and typically moves a centre by 0.1 eV, or by 0.3 for an early metal's d and 0.7 for a metal's p."}, "notes": ["Our DFT code projects the states on free atoms' orbitals, made orthogonal by Löwdin's method, and our own script averages over energy, so counts and shares are approximate.", "A shell's centre is the mean energy of the middle 80% of its filled states, over all its element's atoms, and its marks are the means around their 10% and 90% points. Its count includes its share of the bonds, so a formally empty shell has one too.", "What a shell has below the lowest energy that is counted, as in the 2s bands of N, O and F, is left out, so its count can be short.", "Energies are from the valence-band top, and states are counted down to −12 eV. A shell may have gaps between its marks, so its centre is a mean and needn't be a level. Weight in a distant band can pull a mark far out, and the centre too.", "The shares of the highest filled and the lowest empty state are means over any states that are degenerate with them. Those within 0.3 eV can differ, since a flatter band nearby can outweigh that state.", "The remaining notes are on the crystal's structure and ground state.", "The gap in r²SCAN is typically 20 to 30% too narrow, by our tests."], "caution": "Some of these results are doubtful; see the notes after them.", "structure": {"cell": {"a": 4.971, "b": 5.741, "c": 4.673}, "sites": [["Be", "4a", 0.083, 0.1252, 0], ["Si", "4a", 0.0851, 0.625, -0.0003], ["N", "4a", 0.0847, 0.1281, 0.3795], ["N", "4a", 0.079, 0.6221, 0.374]], "relaxed_in": "r²SCAN", "starting_structure": "a measured one from the Crystallography Open Database"}, "values": {"filled_shells": {"Si 3p": {"electrons_per_atom": 1.1, "centre_eV": -4.16, "lower_mark_eV": -6.6, "upper_mark_eV": -1.7}, "N 2p": {"electrons_per_atom": 4.4, "centre_eV": -2.9, "lower_mark_eV": -6.3, "upper_mark_eV": -0.7}}, "shares_within_0.3_eV_of_the_valence_band_top_percent": {"N 2p": 92, "Si 3p": 1, "the rest": 7}, "shares_within_0.3_eV_of_the_conduction_band_bottom_percent": {"Si 3p": 38, "N 2p": 14, "the rest": 49}, "shares_of_the_highest_filled_state_percent": {"N 2p": 94, "the rest": 6}, "shares_of_the_lowest_empty_state_percent": {"Si 3p": 38, "N 2p": 13, "the rest": 50}}, "ground_state": {"method": "r²SCAN", "program": "our DFT code", "energy_above_hull_meV_per_atom": 0, "magnetic_order": "none"}, "notes_on_the_results": {"notes": ["The rest of the states lies in shells that aren't named, such as most elements' outer s, or in no orbital, as between the atoms. At the conduction-band bottom it is so large that the named shells are a poor description."]}, "run_times": {"this_property": ["Our DFT code, r²SCAN single point with density of states (16 atoms, 150 k-points, 1,320-point k-mesh for the density of states): 13 s on 16 vCPUs (AMD EPYC)."]}}